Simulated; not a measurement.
{"formula": "Zr3Ru", "space_group": "Cmcm", "property": "optical response and colour of a metal", "method": {"name": "r²SCAN", "program": "dft", "known_error": "In our tests on 21 metals, its reflectance near 633 nm missed the measured one by 4 percentage points in the median, but by 19 to 28 in copper, TiN and AuAl₂, and in an earlier test by 38 in VN."}, "notes": ["The spectrum is that of independent particles, without local fields or spin–orbit coupling. The free electrons' damping isn't calculated, but taken as 0.1 eV. The transitions between bands are smeared by 0.1 eV, and their lifetimes, which would smooth peaks and dips, are left out.", "A reflectance is a flat surface's at normal incidence, and the colour is that of its mirror reflection in daylight. They and ε are means over polarisations. The film is free-standing and has that mean ε, and the sunlight is AM1.5G. The sphere is far smaller than the wavelength, and a value for a range is a mean over photon energy.", "The lowest plasmon is taken as the first energy at which ε₁ rises through zero with an ε₂ under 2, or under 5 if that zero is sharp. The strongest peak of energy loss can lie far higher. Over 8 eV ε₁ often grazes zero, so the plasmon can be many eV wide, and another zero could have counted. Its energy hasn't been tested against measurement."], "caution": "The crystal's structure or ground state is in some doubt; see the notes after the results.", "values": {"unscreened_plasma_energy_of_free_electrons_eV": 3.46, "least_unscreened_plasma_energy_over_polarisations_eV": 2.7, "polarisation_of_plasmon_and_onset": "along a", "lowest_plasmon_eV": 13.43, "interband_onset_eV": null, "reflectance_percent": {"450 nm": 55, "550 nm": 54, "633 nm": 55, "650 nm": 55}, "permittivity_at_633_nm": {"ε1": 0.78, "ε2": 23}, "interband_ε2": {"0.5 eV": 105, "0.75 eV": 63, "1 eV": 38, "1.25 eV": 29, "1.5 eV": 28, "2 eV": 22, "3 eV": 17, "5 eV": 10}, "colour_CIELAB": {"L*": 79, "a*": 1, "b*": 0, "C*": 1}, "sunlight_absorbed_by_an_opaque_piece_percent": 39, "daylight_through_a_10_nm_film_percent": 20, "width_of_hyperbolic_range_eV": 0.0, "absorption_of_a_small_sphere_in_water_um2_per_um3": {"400 to 700 nm": 13, "700 to 1350 nm": 4.8}, "mean_interband_ε2_from_800_to_2500_nm": 48}, "structure": {"cell": {"a": 3.293, "b": 11.061, "c": 9.218}, "sites": [["Zr", "4c", 0, 0.0746, 0.25], ["Zr", "8f", 0, 0.3657, 0.0537], ["Ru", "4c", 0, 0.7689, 0.25]], "relaxed_in": "r²SCAN", "starting_structure": "a calculated one from the Alexandria database"}, "ground_state": {"method": "r²SCAN", "program": "dft", "energy_above_hull_meV_per_atom": 78, "magnetic_order": "none"}, "notes_on_the_results": {"notes": ["The free electrons' plasma energy is 3.46 eV (4.4 along a, 3.0 along b and 2.7 along c). The plasmon is given for light polarised along a, where the crystal conducts best. That polarisation's ε₁ first rises through zero at 1.86 eV, but with an ε₂ of 21 that is too damped to count as a plasmon. The lowest zero that is sharp, or has little loss, is the plasmon at 13.43 eV.", "For light polarised along a, the ε₂ of the transitions between bands is already over 1 at 0.3 eV, the lowest energy that is looked at, so no onset is given. A clear window, in which it stays under 1 just above the plasmon, is looked for only where the plasmon lies under 5 eV.", "At 633 nm, depending on the polarisation, it reflects 55% along a, 54% along b and 56% along c, a contrast of 2 points.", "The absorption of a small sphere of it in water has no strong, clear peak between 0.5 and 5 eV, but rises to 52 μm² per μm³ by 5 eV. The sphere's plasmon needs ε₁ near −3.5 and a small ε₂.", "From 1.19 eV to 1.92 eV, ε₁ is negative for one polarisation and positive for another, and that is the widest of several such stretches. But to count as hyperbolic it has to be larger in size than ε₂ in both, and no such range is 0.05 eV wide. Within that stretch it comes nearest at 1.36 eV, where ε is −12 + 27i along a, −1.7 + 29i along b and 4.8 + 31i along c.", "The remaining notes are on the crystal's structure and ground state.", "Another structure of this formula, one from Alexandria in space group P4/mmm, lies 35 meV per atom below the crystal."]}, "run_times": {"this_property": ["r²SCAN single point with independent-particle optics (8 atoms, 432 k-points, 216-point k-mesh for the optics, 143 bands, k·p interpolation between the k-points): 2.4 min on 4 vCPUs (Intel Xeon)."]}}